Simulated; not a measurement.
{"formula": "Pt4Cu3", "space_group": "C2/m", "property": "orbital make-up of the electronic states", "method": {"name": "r²SCAN, with Löwdin's projections of the states", "program": "our DFT code", "known_error": "In our tests on 61 crystals, our DFT code and VASP agreed within 0.05 eV on a centre and 1 point on a share nine times in ten, but another choice of orbitals often changes a share by 10 to 60% of itself, and typically moves a centre by 0.1 eV, or by 0.3 for an early metal's d and 0.7 for a metal's p."}, "notes": ["Our DFT code projects the states on free atoms' orbitals, made orthogonal by Löwdin's method, and our own script averages over energy, so counts and shares are approximate.", "A shell's centre is the mean energy of the middle 80% of its filled states, over all its element's atoms, and its marks are the means around their 10% and 90% points. Its count includes its share of the bonds, so a formally empty shell has one too.", "Energies are from the Fermi level, and states are counted down to −12 eV. A shell may have gaps between its marks, so its centre is a mean and needn't be a level. Weight in a distant band can pull a mark far out, and the centre too.", "Densities of states are of both spins, and are converged to about 5%, except beside narrow peaks and in dips. Those at the Fermi level are averaged over about 0.1 eV, so beside a steep edge they take in its tail.", "The rest of the states lies in shells that aren't named, such as most elements' outer s, or in no orbital, as between the atoms. Most metals' empty p shells aren't projected on, so their neighbours' counts and shares take in part of that weight.", "These states are calculated without spin–orbit coupling, which would split Pt 5d."], "caution": "The crystal's structure or ground state is in some doubt; see the notes after the results.", "values": {"filled_shells": {"Pt 5d": {"electrons_per_atom": 9.1, "centre_eV": -3.24, "lower_mark_eV": -5.8, "upper_mark_eV": -0.6}, "Cu 3d": {"electrons_per_atom": 9.7, "centre_eV": -2.41, "lower_mark_eV": -4.2, "upper_mark_eV": -1.0}}, "states_at_the_fermi_level_per_eV_per_atom": 0.63, "mean_states_per_eV_per_atom_in_ranges_from_the_fermi_level": {"−1.5 to 0 eV": 1.46, "−0.3 to 0 eV": 0.99, "0 to 0.3 eV": 0.51, "0 to 1.5 eV": 0.36}, "shares_at_the_fermi_level_percent": {"Pt 5d": 70, "Cu 3d": 17, "the rest": 12}, "states_at_the_fermi_level_per_eV_per_atom_of_its_element": {"Pt 5d": 0.78, "Cu 3d": 0.25}}, "structure": {"cell": {"a": 8.509, "b": 3.843, "c": 5.958, "beta": 98.01}, "sites": [["Pt", "4i", 0.144, 0, 0.4221], ["Pt", "4i", 0.4294, 0, 0.2653], ["Cu", "2a", 0, 0, 0], ["Cu", "4i", 0.2814, 0, 0.8605]], "relaxed_in": "r²SCAN", "starting_structure": "a calculated one from the Alexandria database"}, "ground_state": {"method": "r²SCAN", "program": "our DFT code", "energy_above_hull_meV_per_atom": 45, "magnetic_order": "none"}, "notes_on_the_results": {"notes": ["Within 1.5 eV of the Fermi level the density of states, per eV and atom and averaged over about 0.1 eV, is highest (2.11) at the lower end of that range. Within 1.5 eV of the Fermi level it is lowest (0.29) at +1.35 eV.", "The remaining notes are on the crystal's structure and ground state.", "Another structure of this formula, one from Alexandria in space group R3, lies 7 meV per atom below the crystal."]}, "run_times": {"this_property": ["Our DFT code, r²SCAN single point with density of states (7 atoms, 600 k-points, 3,971-point k-mesh for the density of states): 40 s on 16 vCPUs (AMD EPYC)."]}}